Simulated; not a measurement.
{"formula": "C14H20Cl2N2Na2O7S2", "space_group": "C2", "property": "relaxed structure and formation energy", "method": {"name": "r²SCAN+rVV10", "program": "dft", "known_error": "On molecular and organic crystals with hydrogen in our tests, none with a Hubbard U, it put 14 formation energies 0.1 eV per atom below their measured enthalpies, and made volumes 5% too small, on average. Its competing phases and elements may have used any of our builds. Put on one zero, their energies agreed within 0.13 meV per atom in nine of ten, but about one magnetic run in fifty ended in another state."}, "notes": ["The hull is built from a list of measured and predicted phases of these elements, in the same method. Most of those were relaxed by a learned potential and then loosely by DFT, which in a few left the potential's cell as it was.", "The formation energy leaves out zero-point energy, which matters with so much hydrogen.", "An organic compound can lie far above the hull and still keep, since its bonds change only over high barriers.", "The groups are judged by their atoms' distances, and leave out bonds to metals.", "A label such as C1 counts that element's sites, in the structure's order.", "Our list of phases has no other structure of this formula, so none was compared.", "The gap in r²SCAN+rVV10 is typically 20 to 30% too narrow, by our tests."], "structure": {"cell": {"a": 10.746, "b": 6.477, "c": 14.363, "beta": 100.43}, "sites": [["Na", "4c", 0.1442, -0.002, 0.9748], ["C", "4c", 0.0427, 0.8678, 0.6962], ["C", "4c", 0.0972, 0.8837, 0.3361], ["C", "4c", 0.1398, 0.4165, 0.5971], ["C", "4c", 0.146, 0.9651, 0.4252], ["C", "4c", 0.1854, 0.8204, 0.2805], ["C", "4c", 0.1851, 0.3377, 0.6866], ["C", "4c", 0.2247, 0.4803, 0.5407], ["O", "2a", 0, 0.2732, 0], ["O", "4c", 0.0593, 0.8691, 0.1061], ["O", "4c", 0.2068, 0.6738, 0.9093], ["O", "4c", 0.2457, 0.1625, 0.8666], ["N", "4c", 0.0422, 0.529, 0.1683], ["H", "4c", 0.0165, 0.3663, 0.0546], ["H", "4c", 0.0385, 0.4295, 0.5734], ["H", "4c", 0.071, 0.7079, 0.7114], ["H", "4c", 0.0739, 0.955, 0.7612], ["H", "4c", 0.0929, 0.9259, 0.6421], ["H", "4c", 0.0803, 0.0181, 0.469], ["H", "4c", 0.1202, 0.2902, 0.7318], ["H", "4c", 0.1278, 0.6098, 0.8774], ["H", "4c", 0.1916, 0.5422, 0.4704], ["H", "4c", 0.2527, 0.7074, 0.8591], ["S", "4c", 0.1374, 0.7171, 0.1648], ["Cl", "4c", 0.1159, 0.3354, 0.2445]], "relaxed_in": "r²SCAN+rVV10", "before_relaxation": {"source": "a measured one from the Crystallography Open Database", "space_group": "C2", "cell": {"a": 11.011, "b": 6.643, "c": 14.447, "beta": 100.35}, "sites": [["Na", "4c", 0.1446, 0, 0.9739], ["C", "4c", 0.0365, 0.8699, 0.695], ["C", "4c", 0.1013, 0.8841, 0.3353], ["C", "4c", 0.1428, 0.4167, 0.6002], ["C", "4c", 0.1511, 0.9637, 0.4235], ["C", "4c", 0.1859, 0.8214, 0.2795], ["C", "4c", 0.1876, 0.3385, 0.6886], ["C", "4c", 0.2246, 0.4782, 0.5444], ["O", "2a", 0, 0.2717, 0], ["O", "4c", 0.0623, 0.8663, 0.1067], ["O", "4c", 0.2067, 0.6769, 0.9098], ["O", "4c", 0.2498, 0.1625, 0.8668], ["N", "4c", 0.0445, 0.5361, 0.1701], ["H", "4c", 0.015, 0.3382, 0.0466], ["H", "4c", 0.0582, 0.4275, 0.5788], ["H", "4c", 0.06, 0.7312, 0.704], ["H", "4c", 0.061, 0.942, 0.7529], ["H", "4c", 0.0763, 0.9275, 0.6473], ["H", "4c", 0.0974, 0.0087, 0.462], ["H", "4c", 0.1328, 0.2972, 0.7268], ["H", "4c", 0.146, 0.6282, 0.885], ["H", "4c", 0.1954, 0.5297, 0.4847], ["H", "4c", 0.242, 0.7062, 0.8655], ["S", "4c", 0.1374, 0.7171, 0.1649], ["Cl", "4c", 0.1173, 0.3505, 0.2464]]}}, "values": {"formation_energy_eV_per_atom": -0.436, "energy_above_hull_meV_per_atom": 270, "cohesive_energy_eV_per_atom": 4.42, "band_gap_eV": 3.72, "gap_is_direct": false, "least_direct_gap_eV": 3.74, "density_g_per_cm3": 1.72, "volume_Å3_per_atom": 10.03, "magnetic_order": "none", "covalent_groups_of_non_metals_per_formula_unit": {"C7H7ClNO2S": 2, "H2O": 3}, "dimensions_of_bonding": 2, "is_polar": true, "nearest_neighbours_Å": {"O–H": 0.97, "C–H": 1.08, "C–C": 1.39, "O–S": 1.45, "N–S": 1.6, "N–Cl": 1.76, "Na–O": 2.31}, "neighbours": {"Na": "6 O at 2.31 to 2.44 Å [1 more O at 3.21 Å]", "C1": "3 H at 1.09 Å and 1 C at 1.49 Å", "C2": "3 C (1 at 1.40, 1 at 1.41 and 1 at 1.49 Å)", "C3, C4, C6 and C7": "1 H at 1.08 Å and 2 C at 1.39 to 1.40 Å (C–C–C 120 to 122°)", "C5": "2 C at 1.39 and 1.41 Å (121° apart) and 1 S at 1.78 Å", "O1 and O3": "2 H at 0.97 to 0.98 Å (104 to 105° apart) and 2 Na at 2.38 to 2.44 Å (Na–O–Na 86 to 110°)", "O2": "1 S at 1.46 Å and 2 Na at 2.39 and 2.43 Å", "O4": "1 S at 1.45 Å and 1 Na at 2.31 Å", "N": "1 S at 1.60 Å and 1 Cl at 1.76 Å (S–N–Cl 110°)", "H1 and H8": "1 O at 0.98 Å, facing 1 N at 1.90 to 1.92 Å (O–H···N 167 to 175°)", "H2, H3, H4, H5, H6, H7 and H9": "1 C at 1.08 to 1.09 Å", "H10": "1 O at 0.97 Å, facing 1 Cl at 2.38 Å (O–H···Cl 170°)", "S": "2 O at 1.45 and 1.46 Å, 1 N at 1.60 Å and 1 C at 1.78 Å", "Cl": "1 N at 1.76 Å"}, "shortest_distances_of_other_pairs_Å": {"Na–Na": 3.31}, "lowest_mixture_of_other_formulas": [{"formula": "Na2S·9H2O", "space_group": "P4_322", "share_of_atoms": 0.306, "formation_energy_eV_per_atom": -1.112}, {"formula": "C", "share_of_atoms": 0.286}, {"formula": "NH4Cl", "space_group": "P-43m", "share_of_atoms": 0.184, "formation_energy_eV_per_atom": -0.706, "structure_is_from": "the Materials Project"}, {"formula": "H2O", "space_group": "R-3", "share_of_atoms": 0.092, "formation_energy_eV_per_atom": -1.067, "structure_is_from": "the Materials Project"}, {"formula": "(NH4)2S5", "space_group": "P2_1/c", "share_of_atoms": 0.076, "formation_energy_eV_per_atom": -0.3, "structure_is_from": "the Materials Project"}, {"formula": "Na2SO4", "space_group": "Fddd", "share_of_atoms": 0.036, "formation_energy_eV_per_atom": -2.009, "structure_is_from": "the Materials Project"}, {"formula": "NaCl", "space_group": "Fm-3m", "share_of_atoms": 0.02, "formation_energy_eV_per_atom": -2.147, "structure_is_from": "the Materials Project"}], "energy_above_that_mixture_meV_per_atom": 270}, "measured": ["Measured at 299 K: a = 11.011 Å, b = 6.643 Å, c = 14.447 Å and β = 100.35° (Gowda et al., Acta Crystallographica E, 2009; COD 2222166). The relaxed volume is 5.4% smaller. In the measured cell, the relaxed fractional coordinates put every atom but H within 0.10 Å of its measured place, and every H within 0.25 Å. A measured place of H is often rough, above all where it was found with X-rays, which hardly see H and put it too near the atom that it is bonded to."], "notes_on_the_results": {"notes": ["DFT reaches this structure both by itself and after a learned potential has taken the relaxation's first steps. No distortion of lower symmetry was looked for, except any that an order of spins or orbitals brings, so the crystal may be unstable against one.", "Its volume ends 5% smaller than in the measured structure from which it began. The calculation leaves out thermal and zero-point expansion.", "Through its 6 O, Na shares a face with 1 Na, and corners with 2 Na (Na–O–Na 110°). That count leaves out C, N, S and Cl.", "The strongest bonds, judged by their lengths, form layers, and the shortest contact between those is H–H at 2.08 Å. Between atoms other than H it is C–C at 3.52 Å.", "The formation energy is relative to bcc Na, graphite, O₂ molecules, N₂ molecules, H₂ molecules, orthorhombic S₈ and Cl₂ molecules.", "No moments survive from a start with parallel spins.", "The band gap is indirect, from a point near k = (0, 0.25, 0.5) to a point near k = (0.43, 0, 0.19). The least direct gap lies at a point near k = (0.38, 0, 0.2). Here k is in the reciprocal axes of the conventional cell."]}, "run_times": {"relaxation_and_ground_state": ["The learned potential PET-MAD, first guess at the structure, which DFT may not use (49 atoms): 26 s on 4 vCPUs (Intel Xeon).", "r²SCAN+rVV10 single point, 2 runs (49 atoms, 24 k-points, spin-polarised): 17 to 18 s each on 16 vCPUs (AMD EPYC).", "r²SCAN+rVV10 relaxation, 3 runs (49 atoms): from 28 s (15 k-points, 11 steps) to 44 s (24 k-points, 12 steps) on 16 vCPUs (AMD EPYC), summing to 1.7 min.", "r²SCAN+rVV10 single point with band energies, 3 runs (49 atoms, 24 k-points): from 18 s (bands at 22 k-points) to 24 s (bands at 35 k-points) on 16 vCPUs (AMD EPYC), summing to 66 s.", "Together these used 56 vCPU-minutes."]}}